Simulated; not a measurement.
{"formula": "YMgInS4", "space_group": "Imma", "property": "point defect", "of": {"defect": "Cr on Mg's site"}, "method": {"name": "HSE06 supercell at one k-point, with the atoms held where r²SCAN left them after a search in PBEsol, and corrected for its size", "program": "VASP 6.6.1, with our DFT code for the band gap and the permittivities, and pydefect 0.10.1 for the correction", "known_error": "Twelve levels of V to Ni in five semiconductors, none an oxide or halide, lay 0.2 eV too near the valence band on average and up to 0.75."}, "notes": ["Charges from +4 to 0 were calculated, in a supercell of 56 atoms whose images lie 11.0 Å apart. There, at one mean-value k-point, away from Γ, VASP relaxed 32 defect structures with PBEsol, and then, with r²SCAN, the best at each charge that the defect held. A relaxation stops, often at its first step in the second functional, once it is predicted to gain under 4 meV more in the first or 8 meV in the second, and that gain is counted. One that runs out of steps may have up to 50 meV left. The size correction (after Kumagai and Oba) uses a static permittivity of 12.4 to 12.7 by axis.", "Only the nearest neighbours are listed, so longer bonds may be left out.", "The remaining notes are on the crystal's structure and ground state.", "The gap in r²SCAN is typically 20 to 30% too narrow, by our tests."], "caution": "Some of these results are doubtful; see the notes after them.", "structure": {"cell": {"a": 7.718, "b": 7.772, "c": 10.917}, "sites": [["Y", "4a", 0, 0, 0], ["Mg", "4c", 0.25, 0.25, 0.25], ["In", "4e", 0, 0.25, 0.6317], ["S", "8h", 0, 0.0213, 0.2485], ["S", "8i", 0.2446, 0.25, 0.0089]], "relaxed_in": "r²SCAN", "starting_structure": "a calculated one from the Alexandria database"}, "values": {"host_band_gap_eV": 1.72, "stable_charges": [1, 0], "further_charges_may_be_stable": true, "transition_levels": [{"charges": "+1/0", "above_valence_band_eV": null, "below_conduction_band_eV": null}]}, "ground_state": {"method": "r²SCAN", "program": "our DFT code", "energy_above_hull_meV_per_atom": 28, "magnetic_order": "none"}, "notes_on_the_results": {"notes": ["VASP then ran HSE06 on three of the defect's structures and on the perfect cell, with the atoms held. Those are the states that were stable in r²SCAN or might become so, with any other spin that lay lowest in PBEsol but that neither of the two could hold, and the hybrid hasn't tested any other charge. The valence-band top is the perfect cell's highest level, moved by r²SCAN's step from its k-point to the true top, and the gap of 1.7 eV is HSE06's by our DFT code.", "As the Fermi level rises through the gap, the defect's charge goes from +1 to 0. (+1/0) isn't settled: at a charge of 0, a further electron may well be held like the one before it, but this method can't show by how much. It isn't known whether the defect can turn negative.", "Counting from the valence-band top, the study from r²SCAN's energies, in the same gap, has (+1/0) not settled.", "At a charge of +1, with three unpaired electrons and 92% of the atoms' spin on one Cr, it has 6 S at 2.49 Å, where Mg had 6 S at 2.63 Å.", "In HSE06 some of the charge is in a band at a charge of +4 and 0, so those are left out.", "At a charge of 0 at least one starting structure didn't settle, or rearranged the whole cell, and is left out. Where Cr has a partly filled d or f shell, its levels are less sure, since its structures and spins come from semilocal functionals, and a hybrid too can misplace such a shell.", "These further numbers aren't settled. A state at a charge of 0 isn't counted, since some of the charge is in a band. If it is counted, then by HSE06's own states, at +4, +1 and 0, (+1/0) lies 0.39 eV inside the conduction band. The energy of so spread an electron depends on the cell. At its one k-point, the perfect crystal's lowest empty level lies 0.68 eV above the conduction-band bottom, and the electron gains up to 0.10 eV by exchange with itself."]}, "run_times": {"this_property": ["Our DFT code, r²SCAN single point (14 atoms, 3×3×3 k-mesh): 11 s on 4 vCPUs (Intel Xeon).", "Our DFT code, HSE06 single point (14 atoms, 48 k-points): 53 s on 16 vCPUs (Intel Xeon).", "Our DFT code, r²SCAN single point with band energies (14 atoms, 4×4×4 k-mesh, bands at 4 k-points): 18 s on 4 vCPUs (Intel Xeon).", "Our DFT code, r²SCAN DFPT Γ-point phonons, permittivity and Born charges with their ground state (14 atoms, 4×4×4 k-mesh, 5×5×5 k-mesh for the density and further k-points of its own for the field's response): 68 s on 16 vCPUs (AMD EPYC).", "pydefect, finite-size charge corrections, 27 runs: 2 to 3 s each on 4 vCPUs, summing to 63 s.", "Its runs, timed or not, include those on the perfect crystal, and the semilocal search for the defect's structures."]}}